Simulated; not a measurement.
{"formula": "Ti6MoRu", "space_group": "I4/mmm", "property": "Bader charges", "method": {"name": "r²SCAN, with Bader's analysis of the density", "program": "our DFT code", "known_error": "In our tests on over 100 crystals, our DFT code's and VASP's mean charges of an element differed by 0.01 e in the median, and by about 0.3 e at most, in perchlorates, where our DFT code's match a calculation with all the electrons."}, "notes": ["Sites are numbered by element in the order of the structure's list, and are given only where an element's atoms differ by 0.05 e or more.", "A Bader charge is not an oxidation state: in a salt it's usually smaller, and in an alloy it also counts how the atoms share the space.", "Our own script averages the atoms' charges, and gives any maximum of the density on a bond between two like atoms of a non-metal or metalloid to those atoms.", "Electrons between the atoms, as in an electride, count as an atom's unless the density has a maximum there.", "The remaining notes are on the crystal's structure and ground state.", "r²SCAN can give a metal moments that are too large, or that the real one lacks, and can choose the wrong order."], "values": {"mean_charges_e": {"Ti": 0.57, "Mo": -1.33, "Ru": -2.07}, "charges_of_unlike_sites_e": {"Ti1": 0.06, "Ti2": 0.82}, "mean_basin_volumes_Å3": {"Ti": 14.3, "Mo": 21.6, "Ru": 23.2}}, "structure": {"cell": {"a": 4.432, "c": 13.267}, "sites": [["Ti", "4e", 0, 0, 0.2486], ["Ti", "8g", 0, 0.5, 0.1114], ["Mo", "2a", 0, 0, 0], ["Ru", "2b", 0, 0, 0.5]], "relaxed_in": "r²SCAN", "starting_structure": "a calculated one from the Alexandria database"}, "ground_state": {"method": "r²SCAN", "program": "our DFT code", "energy_above_hull_meV_per_atom": 50, "magnetic_order": "antiferromagnetic"}, "run_times": {"this_property": ["Our DFT code, r²SCAN single point with Bader charges (8 atoms, 800 k-points, spin-polarised): 2.6 min on 4 vCPUs (AMD EPYC)."]}}